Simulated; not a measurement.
{"series": "Guests making the same hops into vacancies of amorphous Ru₄₆W₂₈N₂₆, in which only the guest changes", "guest": "Ru", "host": "amorphous Ru₄₆W₂₈N₂₆", "what": "One Ru atom on a site of Ru or W, hopping into a vacancy of that site's element beside it. A real glass needn't diffuse by vacancies, which can close up, above all when it's warm.", "method": "Plane-wave PAW DFT in our DFT code, in neutral cells at the host's own lattice, with a Gaussian smearing of 0.1 eV and no vibrational terms. r²SCAN relaxed the atoms to about 0.025 eV/Å, and ran climbing-image elastic bands to 0.06, at the one k-point (¼, ¼, ¼) and without the program's default test that a top has only one unstable direction. Its energies are single points with a search for lower electronic states, on a shifted 2×2×2 mesh, with a smooth cutoff centred on 510 eV, and are extrapolated to no smearing. PBEsol and RPBE have the same structures, scaled to the host's volume in that functional, with no relaxation or search of their own, so a very low barrier can come out negative. They start from r²SCAN's state, or for a foreign guest from V to Ni afresh, with a moment on it.", "search": "The learned potential PET-MAD-S 1.6 tried 24 random vacancies, each with up to three of its nearest like atoms. 22 stayed open at both ends of a hop with a barrier, and each took its easiest such hop. r²SCAN ran 12 of them for the host's own atom, and these are among those that it confirmed. So they aren't a fair sample of all its sites, and probably favour that atom over a guest. A guest starts from that atom's band. The potential also relaxed three bowed paths for it, and r²SCAN ran the lowest that went another way, if that was about as low. Other neighbours' hops, and the vacancy's way back round the guest, weren't tried.", "definitions": "The substitution energy is that of exchanging a host atom for the guest, with both elements as reservoirs. It and the binding count from any lower state to which the host relaxed once its atom was put back (host_settled_by_eV). A vacancy's formation energy is against its own element too. The binding is positive where the guest makes the vacancy cheaper to form. The barrier is the path's top over its start. The activation over the host's own atom is the guest's barrier, less that atom's on the same hop and less the binding. An element's reference is its crystal, relaxed in each functional: hexagonal close-packed Ru; body-centred cubic W. A rate is (kT/h) exp(−barrier/kT), with that prefactor assumed, for a guest that is already at the start. It ignores the hop back, and so is no rate of diffusion. Neighbours lie within 0.45 Å of the sum of the two covalent radii. Charges and volumes are Bader's, and are null where the program warned of unstable basins at or beside the guest, and for Be, whose charges proved erratic. Moments are Hirshfeld's, and in a host that is otherwise no magnet a small one on the cell alone may be an artefact. atoms_near lists those within 3.6 Å of the guest, by their x, y and z from it in Å. band is at the one k-point, and gives each image's distance of the guest from its start in Å, and its energy in eV. Of the other bands, an unfinished one was usually stopped as too high, so its top is no saddle, and one to no well ends under 0.05 eV below its top. band's_warnings are the program's own codes. estimated_change_at_a_relaxed_volume_eV comes from the pressures and the bulk modulus, and isn't included in any value.", "lab_check": "This sort of host hasn't been checked. In metallic glasses, changes between guests in the main method's mean activation over the host's own atom missed those in measured activation energies of diffusion by 105% of their size.", "known_errors": "Sites differ, and one guest's barriers in one host scatter by a median 60% of their mean. A missed path leaves a barrier too high. Twice as many bowed paths from another seed moved 48 barriers by a mean of 0.000 eV (0.0% of their mean size). Going from the one k-point to the mesh moved 1309 barriers of voids and vacancies by a mean of 0.05 eV (5% of their mean size), and a 3×3×3 mesh then moved 16 voids' barriers by a mean of 0.02 eV (1% of their mean size). VASP's r²SCAN, on the same structures, differed from 23 barriers by a mean of 0.005 eV (0.5% of their mean size). The test of a top's order left 13 voids' barriers unchanged, 12 of them in metallic glasses. Three more, in trial cells of nitrides, gave no comparison, as the repeat found a lower start. No larger cell was tried.", "the_host": {"cells": "3 periodic cells with no surface, chosen from four or five for a low energy and no strong Bragg peak, though so small a cell can be partly ordered or demixed. Learned potentials quenched them from the melt (NEP89, under 1 GPa, at about 9 and 30 K/ps; PET-MAD-S 1.6 at about 200 K/ps), with springs to keep hot anions from pairing. The learned PET-MAD-S 1.6 annealed each briefly and kept whichever of 400 or more local disturbances, swaps of unlike atoms among them, lowered it, and r²SCAN relaxed it to about zero stress. Such a glass can still settle further, and a deposited film can be more porous, less pure or crystalline.", "atoms_in_a_cell": {"N": 28, "Ru": 50, "W": 30}, "in_r²SCAN_without_spin": {"density_g_cm3": 13.04, "one_cell's_rough_bulk_modulus_GPa": 260, "states_at_the_Fermi_level_per_eV_and_atom": 0.58, "mean_Bader_charges_e": {"N": -1.32, "Ru": -0.07, "W": 1.34}}}, "over_the_hops": {"on_Ru_sites": {"barrier_eV": {"count": 2, "mean": {"r²SCAN": 0.89, "PBEsol": 0.88, "RPBE": 0.86}, "r²SCAN's_range": [0.61, 1.18], "r²SCAN's_standard_error": 0.28, "methods'_agreement_beyond_0.05_eV": {"on_each_member's_sign": {"agree": 2, "disagree": 0}, "on_each_pair's_order": {"agree": 1, "disagree": 0}}}}, "on_W_sites": {"substitution_energy_eV": {"count": 2, "mean": {"r²SCAN": 0.86, "PBEsol": 0.99, "RPBE": 0.83}, "r²SCAN's_range": [0.58, 1.14], "r²SCAN's_standard_error": 0.28, "methods'_agreement_beyond_0.05_eV": {"on_each_member's_sign": {"agree": 2, "disagree": 0}, "on_each_pair's_order": {"agree": 1, "disagree": 0}}}, "binding_to_the_vacancy_eV": {"count": 2, "mean": {"r²SCAN": 0.01, "PBEsol": 0.1, "RPBE": -0.06}, "r²SCAN's_range": [-0.14, 0.15], "r²SCAN's_standard_error": 0.14, "methods'_agreement_beyond_0.05_eV": {"on_each_member's_sign": {"agree": 2, "disagree": 0}, "on_each_pair's_order": {"agree": 1, "disagree": 0}}}, "barrier_eV": {"count": 2, "mean": {"r²SCAN": 1.26, "PBEsol": 1.27, "RPBE": 1.23}, "r²SCAN's_range": [1.08, 1.43], "r²SCAN's_standard_error": 0.18, "methods'_agreement_beyond_0.05_eV": {"on_each_member's_sign": {"agree": 2, "disagree": 0}, "on_each_pair's_order": {"agree": 1, "disagree": 0}}}, "activation_over_the_host's_own_atom_eV": {"count": 2, "mean": {"r²SCAN": -0.05, "PBEsol": -0.12, "RPBE": -0.02}, "r²SCAN's_range": [-0.22, 0.12], "r²SCAN's_standard_error": 0.17, "methods'_agreement_beyond_0.05_eV": {"on_each_member's_sign": {"agree": 1, "disagree": 0, "too_close_to_tell": 1}, "on_each_pair's_order": {"agree": 1, "disagree": 0}}}}}, "hops": [{"hop": 1, "cell": 1, "between_sites_of": "W", "doubts": ["Some of these results are doubtful; see the notes after them."], "barrier_eV": {"r²SCAN": 1.43, "PBEsol": 1.37, "RPBE": 1.52}, "end_over_start_eV": {"r²SCAN": 1.39, "PBEsol": 1.23, "RPBE": 1.61}, "substitution_energy_eV": {"r²SCAN": 0.58, "PBEsol": 0.76, "RPBE": 0.58}, "binding_to_the_vacancy_eV": {"r²SCAN": 0.15, "PBEsol": 0.33, "RPBE": 0.19}, "activation_over_the_host's_own_atom_eV": {"r²SCAN": 0.12, "PBEsol": 0.02, "RPBE": 0.09}, "barrier_of_the_host's_own_atom_eV": {"r²SCAN": 1.16, "PBEsol": 1.02, "RPBE": 1.23}, "vacancy's_formation_energy_with_no_guest_eV": {"PBEsol": 1.94, "RPBE": 1.07}, "log10_of_the_hop's_rate_per_s": {"100 °C": {"r²SCAN": -6.5, "PBEsol": -5.6, "RPBE": -7.6, "spread": 2.0}, "400 °C": {"r²SCAN": 2.4, "PBEsol": 2.9, "RPBE": 1.8, "spread": 1.1}}, "in_r²SCAN": {"with_no_vacancy": {"distance_from_the_site_Å": 0.6, "neighbours": {"N": {"count": 2, "shortest_Å": 2.01, "mean_Å": 2.03}, "Ru": {"count": 7, "shortest_Å": 2.61, "mean_Å": 2.86}, "W": {"count": 4, "shortest_Å": 2.7, "mean_Å": 2.92}}, "charge_e": 0.19, "volume_Å³": 14.5, "moment_μB": 0.0}, "at_the_start": {"neighbours": {"N": {"count": 2, "shortest_Å": 1.84, "mean_Å": 1.94}, "Ru": {"count": 6, "shortest_Å": 2.62, "mean_Å": 2.89}, "W": {"count": 3, "shortest_Å": 2.64, "mean_Å": 2.9}}, "charge_e": 0.32, "volume_Å³": 15.4, "moment_μB": 0.0}, "at_the_top": {"neighbours": {"N": {"count": 3, "shortest_Å": 1.82, "mean_Å": 2.09}, "Ru": {"count": 2, "shortest_Å": 2.75, "mean_Å": 2.78}, "W": {"count": 4, "shortest_Å": 2.59, "mean_Å": 3.05}}, "charge_e": 0.67, "volume_Å³": 16.0, "moment_μB": 0.0}, "moving_most_across_the_top": "the guest", "at_the_end": {"neighbours": {"N": {"count": 4, "shortest_Å": 1.85, "mean_Å": 2.07}, "Ru": {"count": 2, "shortest_Å": 2.82, "mean_Å": 2.83}, "W": {"count": 4, "shortest_Å": 2.64, "mean_Å": 3.07}}, "charge_e": 0.88, "volume_Å³": 15.1, "moment_μB": 0.0}, "jump_Å": 2.09, "neighbours_left_behind": 6, "other_atoms_that_moved_over_1_Å": [], "band": [[0.0, 0.0], [0.2, 0.2], [0.5, 0.92], [1.1, 1.07], [1.3, 0.98], [1.4, 0.94], [1.7, 1.47], [1.9, 1.4], [2.0, 1.38], [2.1, 1.39]], "band's_warnings": ["neb_end_point"], "moved_with_spin": false, "rise_in_the_cell's_pressure_from_start_to_top_GPa": -0.27, "estimated_change_at_a_relaxed_volume_eV": {"barrier": 0.0}}, "notes_on_the_results": {"doubts": ["The end lies under 0.05 eV below the top, on the band or in the single points, so the guest may fall straight back."]}}, {"hop": 2, "cell": 1, "between_sites_of": "W", "barrier_eV": {"r²SCAN": 1.08, "PBEsol": 1.18, "RPBE": 0.94}, "end_over_start_eV": {"r²SCAN": -0.23, "PBEsol": -0.18, "RPBE": -0.21}, "substitution_energy_eV": {"r²SCAN": 1.14, "PBEsol": 1.23, "RPBE": 1.08}, "binding_to_the_vacancy_eV": {"r²SCAN": -0.14, "PBEsol": -0.12, "RPBE": -0.32}, "activation_over_the_host's_own_atom_eV": {"r²SCAN": -0.22, "PBEsol": -0.27, "RPBE": -0.13}, "barrier_of_the_host's_own_atom_eV": {"r²SCAN": 1.44, "RPBE": 1.39}, "log10_of_the_hop's_rate_per_s": {"100 °C": {"r²SCAN": -1.7, "PBEsol": -3.0, "RPBE": 0.2, "spread": 3.2}, "400 °C": {"r²SCAN": 5.0, "PBEsol": 4.3, "RPBE": 6.1, "spread": 1.8}}, "in_r²SCAN": {"with_no_vacancy": {"distance_from_the_site_Å": 0.2, "neighbours": {"N": {"count": 2, "shortest_Å": 2.02, "mean_Å": 2.03}, "Ru": {"count": 8, "shortest_Å": 2.68, "mean_Å": 2.87}, "W": {"count": 4, "shortest_Å": 2.86, "mean_Å": 3.01}}, "charge_e": 0.42, "volume_Å³": 13.7, "moment_μB": 0.0}, "at_the_start": {"neighbours": {"N": {"count": 3, "shortest_Å": 1.97, "mean_Å": 2.01}, "Ru": {"count": 7, "shortest_Å": 2.65, "mean_Å": 2.94}, "W": {"count": 3, "shortest_Å": 2.7, "mean_Å": 3.04}}, "charge_e": 0.65, "volume_Å³": 13.8, "moment_μB": 0.0, "atoms_near": "N 0.96 1.50 -0.85; N 0.93 -1.50 -0.92; N -1.25 0.15 -1.64; Ru 2.05 1.50 0.77; W 2.05 -1.61 0.70; Ru -0.34 2.70 0.16; Ru 1.15 -0.20 2.66; Ru -2.51 -1.27 -0.91; W -2.39 1.64 -0.90; Ru -1.48 0.30 2.67; Ru -1.98 -1.89 1.49; Ru 0.02 -3.17 -0.21; W 0.29 2.14 2.60; N -1.29 -2.70 -1.70"}, "at_the_top": {"neighbours": {"N": {"count": 3, "shortest_Å": 1.85, "mean_Å": 1.89}, "Ru": {"count": 5, "shortest_Å": 2.78, "mean_Å": 2.97}, "W": {"count": 3, "shortest_Å": 3.02, "mean_Å": 3.15}}, "charge_e": 0.9, "volume_Å³": 15.1, "moment_μB": 0.0}, "moving_most_across_the_top": "the guest", "at_the_end": {"neighbours": {"N": {"count": 4, "shortest_Å": 1.93, "mean_Å": 2.04}, "Ru": {"count": 4, "shortest_Å": 2.65, "mean_Å": 2.86}, "W": {"count": 3, "shortest_Å": 2.77, "mean_Å": 3.06}}, "charge_e": 0.93, "volume_Å³": 12.7, "moment_μB": 0.0}, "jump_Å": 2.36, "neighbours_left_behind": 10, "other_atoms_that_moved_over_1_Å": [], "band": [[0.0, 0.0], [0.0, 0.04], [0.2, 0.56], [0.5, 1.03], [0.8, 1.07], [1.1, 0.91], [1.5, 0.77], [1.8, 0.31], [2.0, 0.05], [2.3, -0.19], [2.4, -0.26]], "moved_with_spin": false, "rise_in_the_cell's_pressure_from_start_to_top_GPa": 1.23, "estimated_change_at_a_relaxed_volume_eV": {"barrier": 0.05}}}, {"hop": 3, "cell": 2, "between_sites_of": "Ru", "barrier_eV": {"r²SCAN": 1.18, "PBEsol": 1.12, "RPBE": 1.26}, "end_over_start_eV": {"r²SCAN": 1.1, "PBEsol": 1.01, "RPBE": 1.21}, "vacancy's_formation_energy_with_no_guest_eV": {"r²SCAN": 0.17, "PBEsol": 0.48, "RPBE": 0.08}, "log10_of_the_hop's_rate_per_s": {"100 °C": {"r²SCAN": -3.0, "PBEsol": -2.2, "RPBE": -4.1, "spread": 1.9}, "400 °C": {"r²SCAN": 4.3, "PBEsol": 4.8, "RPBE": 3.7, "spread": 1.1}}, "in_r²SCAN": {"at_the_start": {"neighbours": {"N": {"count": 1, "shortest_Å": 1.97, "mean_Å": 1.97}, "Ru": {"count": 6, "shortest_Å": 2.55, "mean_Å": 2.74}, "W": {"count": 4, "shortest_Å": 2.68, "mean_Å": 2.97}}, "charge_e": 0.05, "volume_Å³": 15.8, "moment_μB": 0.0}, "at_the_top": {"neighbours": {"N": {"count": 2, "shortest_Å": 1.98, "mean_Å": 2.23}, "Ru": {"count": 6, "shortest_Å": 2.57, "mean_Å": 2.85}, "W": {"count": 4, "shortest_Å": 2.95, "mean_Å": 3.1}}, "charge_e": 0.27, "volume_Å³": 16.2, "moment_μB": 0.7, "cell's_moment_μB": 1.0, "moment's_size_in_each_method_μB": {"r²SCAN": 0.7, "PBEsol": 0.0, "RPBE": 0.0}}, "moving_most_across_the_top": "the guest", "at_the_end": {"neighbours": {"N": {"count": 2, "shortest_Å": 2.08, "mean_Å": 2.15}, "Ru": {"count": 6, "shortest_Å": 2.7, "mean_Å": 2.88}, "W": {"count": 4, "shortest_Å": 2.76, "mean_Å": 3.01}}, "charge_e": 0.24, "volume_Å³": 15.6, "moment_μB": 0.0}, "jump_Å": 2.0, "neighbours_left_behind": 6, "other_atoms_that_moved_over_1_Å": [], "band": [[0.0, 0.0], [0.2, 0.23], [0.6, 0.54], [1.0, 0.84], [1.3, 1.08], [1.7, 1.17], [1.9, 1.09], [2.0, 1.02]], "moved_with_spin": false, "rise_in_the_cell's_pressure_from_start_to_top_GPa": -0.74, "estimated_change_at_a_relaxed_volume_eV": {"barrier": -0.03}}}, {"hop": 4, "cell": 3, "between_sites_of": "Ru", "barrier_eV": {"r²SCAN": 0.61, "PBEsol": 0.64, "RPBE": 0.46}, "end_over_start_eV": {"r²SCAN": -0.44, "PBEsol": -0.41, "RPBE": -0.59}, "log10_of_the_hop's_rate_per_s": {"100 °C": {"r²SCAN": 4.6, "PBEsol": 4.3, "RPBE": 6.7, "spread": 2.4}, "400 °C": {"r²SCAN": 8.6, "PBEsol": 8.4, "RPBE": 9.7, "spread": 1.3}}, "in_r²SCAN": {"at_the_start": {"neighbours": {"N": {"count": 2, "shortest_Å": 2.01, "mean_Å": 2.09}, "Ru": {"count": 4, "shortest_Å": 2.52, "mean_Å": 2.68}, "W": {"count": 4, "shortest_Å": 2.72, "mean_Å": 2.87}}, "charge_e": 0.23, "volume_Å³": 15.3, "moment_μB": 0.0, "atoms_near": "N -0.43 -0.28 -1.95; N -1.95 -0.88 0.39; Ru -0.56 2.46 -0.13; Ru 2.41 -0.12 -1.08; Ru 1.85 1.84 0.63; W -2.35 0.35 -1.33; W -0.96 -1.74 1.93; Ru 0.75 -1.96 -1.96; W 1.41 -2.50 0.61; W 2.42 -0.23 1.83; N 0.96 -1.55 2.54; N -0.55 -3.27 0.66; Ru -2.82 0.01 2.05; N 3.15 -1.57 0.37"}, "at_the_top": {"neighbours": {"N": {"count": 1, "shortest_Å": 2.14, "mean_Å": 2.14}, "Ru": {"count": 5, "shortest_Å": 2.51, "mean_Å": 2.89}, "W": {"count": 4, "shortest_Å": 2.55, "mean_Å": 2.78}}, "charge_e": 0.02, "volume_Å³": 16.4, "moment_μB": 0.0, "atoms_near": "N -1.86 -1.05 -0.20; Ru -0.55 2.31 -0.79; W -0.91 -1.94 1.38; Ru 1.92 1.78 0.00; N 1.07 -1.76 1.83; W -2.03 0.12 -1.92; W 2.55 -0.36 1.18; Ru 2.34 -0.22 -1.63; W 1.44 -2.57 -0.12; Ru -2.76 -0.14 1.40; N -0.46 -0.51 -3.03; Ru 0.71 -0.34 3.24; N -0.49 -3.43 0.08; Ru 0.74 -2.14 -2.64; Ru 0.32 3.19 1.51"}, "moving_most_across_the_top": "the guest", "at_the_end": {"neighbours": {"Ru": {"count": 6, "shortest_Å": 2.55}, "W": {"count": 5, "shortest_Å": 2.79, "mean_Å": 2.84}}, "charge_e": -0.29, "volume_Å³": 16.3, "moment_μB": 0.0}, "jump_Å": 2.36, "neighbours_left_behind": 6, "other_atoms_that_moved_over_1_Å": [], "band": [[0.0, 0.0], [0.2, 0.33], [0.7, 0.58], [1.1, 0.36], [1.4, 0.13], [1.8, 0.01], [2.2, -0.36], [2.4, -0.52]], "moved_with_spin": false, "rise_in_the_cell's_pressure_from_start_to_top_GPa": 0.24, "estimated_change_at_a_relaxed_volume_eV": {"barrier": 0.01}}}], "run_times": ["r²SCAN relaxations and elastic bands in our DFT code, for a hop into a vacancy, 5 runs (107 atoms): 35 to 79 s each on one H200.", "searches for lower electronic states, and single points in r²SCAN, PBEsol and RPBE, in our DFT code, 10 runs (107 to 108 atoms): 38 to 167 s each on one H200.", "a search for paths on the learned potential PET-MAD-S 1.6, 2 runs (107 atoms): 726 to 799 s each on 4 vCPUs (AMD EPYC).", "r²SCAN relaxations in our DFT code, of a guest on the host's site, 2 runs (108 atoms): 323 to 761 s each on 8 vCPUs (AMD EPYC, Intel Xeon).", "r²SCAN relaxations and elastic bands in our DFT code, for a hop into a vacancy (107 atoms): 40 s on one H100.", "r²SCAN relaxation of an element's crystal in our DFT code, 2 runs (1 to 2 atoms): 9 to 12 s each on 8 vCPUs (AMD EPYC).", "PBEsol relaxation of an element's crystal in our DFT code, 2 runs (1 to 2 atoms): 7 to 9 s each on 8 vCPUs (AMD EPYC).", "RPBE relaxation of an element's crystal in our DFT code, 2 runs (1 to 2 atoms): 8 s each on 8 vCPUs (AMD EPYC).", "searches for lower electronic states, and single points in r²SCAN, PBEsol and RPBE, in our DFT code (108 atoms): 50 s on one H100."]}